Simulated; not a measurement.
{"formula": "LaScW2C3", "space_group": "Cm", "property": "orbital make-up of the electronic states", "method": {"name": "r²SCAN, with Löwdin's projections of the states", "program": "our DFT code", "known_error": "In our tests on 61 crystals, our DFT code and VASP agreed within 0.05 eV on a centre and 1 point on a share nine times in ten, but another choice of orbitals often changes a share by 10 to 60% of itself, and typically moves a centre by 0.1 eV, or by 0.3 for an early metal's d and 0.7 for a metal's p."}, "notes": ["Our DFT code projects the states on free atoms' orbitals, made orthogonal by Löwdin's method, and our own script averages over energy, so counts and shares are approximate.", "A shell's centre is the mean energy of the middle 80% of its filled states, over all its element's atoms, and its marks are the means around their 10% and 90% points. Its count includes its share of the bonds, so a formally empty shell has one too.", "Energies are from the Fermi level, and states are counted down to −12 eV, or −17 for La 5d, Sc 3d, W 5d and C 2p. A shell may have gaps between its marks, so its centre is a mean and needn't be a level. Weight in a distant band can pull a mark far out, and the centre too.", "Densities of states are of both spins, and are converged to about 5%, except beside narrow peaks and in dips. Those at the Fermi level are averaged over about 0.1 eV, so beside a steep edge they take in its tail.", "The rest of the states lies in shells that aren't named, such as most elements' outer s, or in no orbital, as between the atoms. Most metals' empty p shells aren't projected on, so their neighbours' counts and shares take in part of that weight.", "The d shells of La and Sc are wide enough to take in part of the neighbours' states, so their weight in the filled states and at the Fermi level can be too high.", "The f shell of La is empty in the free atom, so its count is mixed in from other states, and its weight in the filled states and at the Fermi level depends much on the projection.", "These states are calculated without spin–orbit coupling, which would split W 5d."], "structure": {"cell": {"a": 11.918, "b": 3.333, "c": 5.773, "beta": 113.93}, "sites": [["La", "2a", 0, 0, 0], ["Sc", "2a", 0.2181, 0, 0.6448], ["W", "2a", 0.4383, 0, 0.4747], ["W", "2a", 0.7563, 0, 0.1167], ["C", "2a", 0.3466, 0, 0.0685], ["C", "2a", 0.6051, 0, 0.7715], ["C", "2a", 0.8428, 0, 0.5286]], "relaxed_in": "r²SCAN", "starting_structure": "a calculated one from the Open Quantum Materials Database"}, "values": {"filled_shells": {"La 5d": {"electrons_per_atom": 2.2, "centre_eV": null, "lower_mark_eV": null, "upper_mark_eV": -0.6}, "La 4f": {"electrons_per_atom": 0.2, "centre_eV": -2.19, "lower_mark_eV": -6.5, "upper_mark_eV": -0.4}, "Sc 3d": {"electrons_per_atom": 1.7, "centre_eV": -2.47, "lower_mark_eV": null, "upper_mark_eV": -0.5}, "W 5d": {"electrons_per_atom": 4.7, "centre_eV": -3.31, "lower_mark_eV": null, "upper_mark_eV": -0.6}, "C 2p": {"electrons_per_atom": 3.3, "centre_eV": -3.71, "lower_mark_eV": -5.6, "upper_mark_eV": -1.9}}, "states_at_the_fermi_level_per_eV_per_atom": 0.2, "mean_states_per_eV_per_atom_in_ranges_from_the_fermi_level": {"−1.5 to 0 eV": 0.5, "−0.3 to 0 eV": 0.27, "0 to 0.3 eV": 0.33, "0 to 1.5 eV": 0.41}, "shares_at_the_fermi_level_percent": {"W 5d": 42, "La 5d": 16, "Sc 3d": 15, "C 2p": 14, "La 4f": 3, "the rest": 10}, "states_at_the_fermi_level_per_eV_per_atom_of_its_element": {"La 5d": 0.23, "La 4f": 0.041, "Sc 3d": 0.22, "W 5d": 0.3, "C 2p": 0.068}}, "ground_state": {"method": "r²SCAN", "program": "our DFT code", "energy_above_hull_meV_per_atom": 106, "magnetic_order": "none"}, "notes_on_the_results": {"notes": ["Part of La 5d lies far down, among the s bands, which pull its lower mark down to −9.8 eV, and can pull its centre too, which comes out at −3.07 eV, so neither is given as a value.", "Part of Sc 3d lies far down, among the s bands, which pull its lower mark down to −7.9 eV, so that isn't given as a value.", "Part of W 5d lies far down, among the s bands, which pull its lower mark down to −8.5 eV, so that isn't given as a value.", "Within 1.5 eV of the Fermi level the density of states, per eV and atom and averaged over about 0.1 eV, is highest (0.73) at −0.80 eV. It stays above half of that from −1.53 to −0.23 eV, which reaches beyond those 1.5 eV. Within 1.5 eV of the Fermi level it is lowest (0.20) at −0.05 eV."]}, "run_times": {"this_property": ["Our DFT code, r²SCAN single point with density of states (7 atoms, 847 k-points, 5,733-point k-mesh for the density of states): 3.0 min on 16 vCPUs (Intel Xeon)."]}}